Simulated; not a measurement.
{"formula": "CaLa2FeO6", "space_group": "P-1", "property": "band gap", "method": {"name": "HSE06, without phonons or spin–orbit coupling", "program": "dft", "known_error": "In our tests on 44 magnetic insulators of 3d metals, HSE06 missed the measured gap, mostly an edge of absorption, by 0.7 eV on average, and was usually too wide."}, "notes": ["Whether the gap is direct is judged in the zone of the magnetic cell, which is twice as large as the crystal's primitive cell and folds its bands.", "Excitations within a partly filled d shell can absorb light far below this gap.", "The remaining notes are on the crystal's structure and ground state.", "The crystal's structure is within 0.1 Å of space group R-3.", "r²SCAN+U can choose the wrong magnetic order, or give one to a crystal that really has none.", "With a U, an order of the d orbitals can distort a crystal far more than it really does."], "values": {"band_gap_eV": 3.25, "gap_type": "direct", "least_direct_gap_eV": 3.25, "sizes_of_the_largest_moments_within_atomic_spheres_μB": {"Fe": 1.86}}, "structure": {"cell": {"a": 5.545, "b": 5.576, "c": 5.586, "alpha": 62.3, "beta": 62.54, "gamma": 62.58}, "sites": [["Ca", "1a", 0, 0, 0], ["La", "2i", 0.2572, 0.2595, 0.2567], ["Fe", "1h", 0.5, 0.5, 0.5], ["O", "2i", 0.1862, 0.7135, 0.3575], ["O", "2i", 0.2831, 0.6428, 0.8155], ["O", "2i", 0.3598, 0.186, 0.7147]], "relaxed_in": "r²SCAN+U (U = 2.5 eV on Fe)", "starting_structure": "a calculated one from the Materials Project"}, "ground_state": {"method": "r²SCAN+U", "program": "dft", "energy_above_hull_meV_per_atom": 93, "band_gap_eV": 2.03, "magnetic_order": "antiferromagnetic"}, "notes_on_the_results": {"notes": ["The remaining notes are on the crystal's structure and ground state.", "The crystal's relaxation began in space group R-3 with 10 atoms in the primitive cell, and didn't keep that symmetry.", "Another structure of this formula, one from the Materials Project in space group P-1, lies 21 meV per atom below the crystal."]}, "run_times": {"this_property": ["HSE06 single point with band energies (20 atoms, 30 k-points, bands at 7 k-points, spin-polarised): 88 s on 16 vCPUs (AMD EPYC)."]}}